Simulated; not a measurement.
{"material": "P-6m2 WC(10-10) on Fd-3m LaNi₂(110)", "family": "joints between two conductors", "design": {"substrate": "LaNi2", "film": "WC", "fit": 1}, "method": "One abrupt interface between two stoichiometric slabs in vacuum, at 0 K, with the film strained to the substrate. Indices are on the axes of each space group's standard setting. Each crystal was relaxed beforehand in r²SCAN+rVV10 in VASP. The learned potential PET-MAD ranked its faces and endings, and with D3 chose the arrangement, and but for magnetic metals and some other magnets set the film's thinning and inner displacements and each slab's far face, which DFT holds as they are. r²SCAN+rVV10 in our DFT code (PAW, 480 eV, dipole correction) relaxed up to 6 Å on each side of the interface, and the same atoms of each slab alone, for up to three pairs of endings. The values are those of the pair with the highest work of separation less the cost of its two cuts, which is the potential's less what the bare slabs gain in DFT.", "check_against_measurements": {"summary": "The works were compared with published values for 30 pairs. The 6 pairs of solid elements, whose values rest on estimated surface energies, were 0.27 J/m² off (root mean square), but the 24 of a metal on a carbide, nitride or boride, mostly measured as liquid drops and then raised by 28% (the median by which the solid metals' calculated surface energies exceed their liquids' measured surface tensions), were 1.3 J/m² too high on average, and their differences hardly beat predicting none (1.15 against 1.26 J/m²). The work functions of 41 faces, nearly all of elements, were 0.31 eV off, and 0.11 eV too low on average. Works between other compounds, and the distance, are unchecked. About a fifth of the library was added after this comparison: most of its magnets, ordered alloys and semimetals, every crystal of over 24 atoms, and those with Pr, Nd or a noble gas.", "properties": {"work of separation": {"bar": "missed, with an error in a change of 1.18 J/m², against a bar of 0.45 and 1.44 for predicting no change", "least_change_taken_as_resolved": "1.45 J/m²"}, "contact potential": {"bar": "missed, with an error in a change of 0.41 eV, against a bar of 0.30 and 0.82 for predicting no change", "least_change_taken_as_resolved": "0.45 eV"}}}, "warnings": ["Nothing tests how far the two crystals would react in time, or whether this interface could be grown. Other faces, endings or oxygen contents can give very different values."], "caution": "Some of these results are doubtful; see the notes after them.", "substrate": {"formula": "LaNi2", "space_group": "Fd-3m", "lattice_lengths_A": [7.277, 7.277, 7.277], "face": "(110)", "cells_in_the_ending": 1, "outer_planes_before_relaxing": "Ni₂, La₂Ni₂ at 1.3 Å, Ni₂ at 2.6 Å", "on_the_relaxed_bare_face": "each element's outermost atom lies at a depth of 0.0 Å for La and 1.3 Å for Ni", "bare_work_function_eV": 2.78}, "film": {"formula": "WC", "space_group": "P-6m2", "lattice_lengths_A": [2.905, 2.905, 2.833], "face": "(10-10)", "cells_in_the_ending": 1, "outer_planes_before_relaxing": "C, W at 0.8 Å, C at 2.5 Å", "on_the_relaxed_bare_face": "each element's outermost atom lies at a depth of 0.0 Å for C and 0.6 Å for W", "note": "The lattice lengths are the unstrained crystal's, and the bare levels the strained film's.", "bare_work_function_eV": 5.43}, "fit": "9 cells of WC(10-10) on 2 of LaNi₂(110), with [1-219] along [1-1-2], in 74.9 Å² and 150 atoms; the film is strained by +2.3% and −1.1% in the plane and −0.2% along its normal", "values": {"work_of_separation_J_per_m2": 4.03, "shortest_distance_across_A": 1.83, "contact_potential_eV": 2.65}, "standard_errors": {}, "definitions": {"work_of_separation_J_per_m2": "The energy to part the interface into two relaxed slabs, with the film still strained.", "shortest_distance_across_A": "The shortest distance between an atom of the substrate and one of the film.", "contact_potential_eV": "The film's work function less the substrate's, on the bare faces that join."}, "search": ["the learned potential PET-MAD, with D3's dispersion, relaxed 32 placings of 2 pairs of endings, and has a work of separation of 3.86 J/m² for this one", "LaNi₂ ends, before relaxing and in one cell of its face, in Ni₂, La₂Ni₂ at 1.3 Å, Ni₂ at 2.6 Å", "WC ends, before relaxing and in one cell of its face, in C, W at 0.8 Å, C at 2.5 Å"], "other_endings": ["in the same DFT with LaNi₂ ending in La₂Ni₂, Ni₂ at 1.3 Å, La₂Ni₂ at 2.6 Å, which ranks 0.65 J/m² behind: contact potential +3.04 eV and work of separation 3.40 J/m², with a bare work function of 2.39 eV for LaNi₂ and C–Ni nearest across (its joined cell's furthest atom, of Ni, moved 2.12 Å; less sure, for a rearranged joined cell, a rearranged bare slab and the start of a reaction or of mixing)"], "bonding": "shortest distance across 1.83 Å (C–Ni, the film's atom first); contacts within 1.17 times their covalent radii and 0.7 Å of both atoms' shortest: C–Ni 8.0 per nm² at 1.83–2.07 Å, C–La 8.0 per nm² at 2.40–2.82 Å, W–Ni 2.7 per nm² at 2.63 Å", "structure": {"cell_A": [[5.145, 7.277, 0.0], [-5.145, 7.277, 0.0], [0.0, 0.0, 38.4]], "symbols": "La La Ni Ni Ni Ni La La Ni Ni Ni Ni La La Ni Ni Ni Ni La La Ni Ni Ni Ni La La Ni Ni Ni Ni La La Ni Ni Ni Ni La La Ni Ni Ni Ni La La Ni Ni Ni Ni La La Ni Ni Ni Ni La La Ni Ni Ni Ni W C W C W C W C W C W C W C W C W C W C W C W C W C W C W C W C W C W C W C W C W C W C W C W C W C W C W C W C W C W C W C W C W C W C W C W C W C W C W C W C W C W C W C W C W C", "substrate_atoms": 60, "positions_from_the_learned_potential_A": [[0.01, 5.8, 7.24], [-2.56, 10.59, 7.26], [-1.28, 8.18, 7.79], [-3.85, 8.19, 7.78], [2.58, 6.25, 8.7], [0.01, 2.84, 8.7], [-2.56, 9.14, 10.13], [0.01, 14.51, 10.13], [1.29, 4.55, 9.89], [-1.28, 11.83, 9.9], [0.01, 2.77, 11.32], [2.58, 6.32, 11.32], [0.0, 5.46, 12.6], [-2.57, 10.92, 12.6], [-1.29, 8.19, 12.6], [-3.86, 8.19, 12.6], [2.57, 6.36, 13.84], [0.0, 2.74, 13.87], [-2.55, 9.17, 15.16], [-0.01, 14.47, 15.16], [1.29, 4.55, 15.21], [-1.29, 11.82, 15.17], [0.03, 2.85, 16.45], [2.57, 6.29, 16.36], [-0.06, 5.69, 18.13], [-2.53, 10.79, 18.09], [-1.31, 8.18, 17.48], [-3.86, 8.18, 17.28], [2.57, 6.69, 18.77], [0.2, 2.16, 18.93], [0.01, 13.07, 7.24], [2.58, 10.59, 7.26], [3.87, 8.18, 7.79], [1.29, 8.19, 7.78], [-2.56, 6.25, 8.7], [0.01, 10.12, 8.7], [2.59, 9.14, 10.13], [0.01, 7.23, 10.13], [1.29, 11.82, 9.89], [-1.28, 4.55, 9.9], [0.01, 10.05, 11.32], [-2.57, 6.32, 11.32], [-0.0, 12.73, 12.6], [2.57, 10.92, 12.6], [3.86, 8.19, 12.6], [1.29, 8.19, 12.6], [-2.57, 6.35, 13.87], [0.01, 10.01, 13.84], [2.59, 9.21, 15.19], [0.01, 7.18, 15.19], [1.29, 11.83, 15.2], [-1.28, 4.55, 15.23], [0.01, 10.08, 16.35], [-2.59, 6.24, 16.45], [-0.05, 12.84, 18.08], [2.65, 10.69, 18.14], [3.88, 8.19, 17.47], [1.29, 8.2, 17.43], [-2.78, 6.91, 18.92], [0.01, 9.69, 18.77], [0.7, 11.41, 31.16], [0.41, 9.39, 30.45], [1.56, 10.2, 28.74], [-0.44, 10.6, 27.89], [0.7, 11.41, 26.21], [0.42, 9.39, 25.38], [1.56, 10.2, 23.71], [-0.44, 10.6, 22.86], [0.71, 11.41, 21.15], [0.43, 9.39, 20.54], [2.42, 8.99, 31.16], [2.13, 6.96, 30.45], [3.27, 7.77, 28.74], [1.27, 8.18, 27.89], [2.42, 8.99, 26.21], [2.13, 6.96, 25.38], [3.29, 7.76, 23.7], [1.28, 8.17, 22.9], [2.43, 8.98, 21.2], [2.13, 6.96, 20.54], [4.13, 6.56, 31.16], [-1.3, 11.82, 30.45], [-0.16, 12.62, 28.74], [2.99, 5.75, 27.89], [4.13, 6.56, 26.21], [-1.3, 11.81, 25.38], [-0.15, 12.62, 23.69], [3.0, 5.74, 22.86], [4.14, 6.55, 21.14], [-1.29, 11.81, 20.41], [-1.58, 9.8, 31.16], [-1.87, 7.77, 30.45], [-0.73, 8.58, 28.74], [-2.73, 8.98, 27.89], [-1.58, 9.79, 26.21], [-1.87, 7.77, 25.38], [-0.73, 8.59, 23.7], [-2.73, 8.98, 22.85], [-1.58, 9.79, 21.15], [-1.85, 7.75, 20.42], [0.13, 7.37, 31.16], [-0.16, 5.35, 30.45], [0.99, 6.16, 28.74], [-1.01, 6.56, 27.89], [0.13, 7.37, 26.21], [-0.15, 5.34, 25.38], [1.0, 6.15, 23.71], [-1.01, 6.56, 22.89], [0.13, 7.36, 21.2], [-0.14, 5.36, 20.53], [1.85, 4.94, 31.16], [1.56, 2.92, 30.45], [-2.44, 11.01, 28.74], [0.7, 4.13, 27.89], [1.85, 4.94, 26.21], [1.56, 2.92, 25.38], [-2.44, 11.0, 23.69], [0.71, 4.13, 22.88], [1.85, 4.94, 21.15], [1.5, 2.91, 20.37], [-2.16, 5.75, 31.16], [-2.44, 3.73, 30.45], [-1.3, 4.54, 28.74], [-3.3, 4.94, 27.89], [-2.16, 5.75, 26.21], [-2.44, 3.73, 25.38], [-1.29, 4.54, 23.71], [-3.3, 4.94, 22.88], [-2.13, 5.73, 21.18], [-2.44, 3.71, 20.54], [-0.44, 3.33, 31.16], [-0.73, 1.31, 30.45], [0.42, 2.11, 28.74], [-1.59, 2.52, 27.89], [-0.44, 3.33, 26.21], [-0.73, 1.3, 25.38], [0.42, 2.11, 23.7], [-1.58, 2.51, 22.89], [-0.45, 3.34, 21.18], [-0.73, 1.32, 20.42], [-3.87, 8.18, 31.16], [-4.16, 6.16, 30.45], [-3.01, 6.96, 28.74], [-5.02, 7.37, 27.89], [-3.87, 8.18, 26.21], [-4.16, 6.15, 25.38], [-3.01, 6.96, 23.7], [-5.0, 7.36, 22.85], [-3.86, 8.17, 21.13], [-4.08, 6.16, 20.37]], "relaxed_positions_A": [[0.01, 5.8, 7.24], [-2.56, 10.59, 7.26], [-1.28, 8.18, 7.79], [-3.85, 8.19, 7.78], [2.58, 6.25, 8.7], [0.01, 2.84, 8.7], [-2.56, 9.14, 10.13], [0.01, 14.51, 10.13], [1.29, 4.55, 9.89], [-1.28, 11.83, 9.9], [0.01, 2.77, 11.32], [2.58, 6.32, 11.32], [0.0, 5.46, 12.6], [-2.57, 10.92, 12.6], [-1.29, 8.19, 12.6], [-3.86, 8.19, 12.6], [2.58, 6.37, 13.85], [-0.0, 2.74, 13.88], [-2.56, 9.17, 15.17], [-0.01, 14.47, 15.18], [1.28, 4.54, 15.19], [-1.29, 11.82, 15.16], [0.03, 2.83, 16.45], [2.57, 6.28, 16.37], [-0.07, 5.65, 18.16], [-2.54, 10.82, 18.13], [-1.33, 8.21, 17.55], [-3.86, 8.18, 17.34], [2.5, 6.73, 18.81], [0.18, 2.16, 18.95], [0.01, 13.07, 7.24], [2.58, 10.59, 7.26], [3.87, 8.18, 7.79], [1.29, 8.19, 7.78], [-2.56, 6.25, 8.7], [0.01, 10.12, 8.7], [2.59, 9.14, 10.13], [0.01, 7.23, 10.13], [1.29, 11.82, 9.89], [-1.28, 4.55, 9.9], [0.01, 10.05, 11.32], [-2.57, 6.32, 11.32], [0.0, 12.73, 12.6], [2.57, 10.92, 12.6], [3.86, 8.19, 12.6], [1.29, 8.19, 12.6], [-2.57, 6.36, 13.88], [-0.0, 10.0, 13.85], [2.59, 9.21, 15.22], [-0.0, 7.17, 15.21], [1.29, 11.83, 15.19], [-1.28, 4.55, 15.22], [-0.0, 10.09, 16.37], [-2.6, 6.26, 16.45], [-0.04, 12.81, 18.13], [2.65, 10.73, 18.17], [3.89, 8.16, 17.55], [1.29, 8.19, 17.46], [-2.76, 6.92, 18.95], [0.07, 9.64, 18.81], [0.71, 11.41, 31.15], [0.42, 9.39, 30.45], [1.57, 10.2, 28.74], [-0.44, 10.6, 27.89], [0.71, 11.41, 26.21], [0.43, 9.39, 25.38], [1.57, 10.2, 23.71], [-0.44, 10.6, 22.88], [0.71, 11.4, 21.19], [0.44, 9.4, 20.58], [2.42, 8.99, 31.15], [2.14, 6.97, 30.45], [3.28, 7.77, 28.74], [1.28, 8.18, 27.89], [2.43, 8.99, 26.21], [2.14, 6.96, 25.38], [3.29, 7.77, 23.7], [1.28, 8.18, 22.9], [2.44, 8.98, 21.22], [2.13, 6.95, 20.58], [4.14, 6.56, 31.15], [-1.29, 11.82, 30.45], [-0.15, 12.62, 28.74], [2.99, 5.75, 27.89], [4.14, 6.56, 26.21], [-1.29, 11.81, 25.38], [-0.15, 12.62, 23.7], [3.0, 5.75, 22.88], [4.14, 6.56, 21.18], [-1.29, 11.81, 20.46], [-1.58, 9.8, 31.15], [-1.87, 7.77, 30.45], [-0.72, 8.58, 28.74], [-2.72, 8.98, 27.89], [-1.58, 9.79, 26.21], [-1.86, 7.77, 25.38], [-0.72, 8.58, 23.7], [-2.73, 8.99, 22.85], [-1.58, 9.8, 21.18], [-1.85, 7.76, 20.45], [0.14, 7.37, 31.15], [-0.15, 5.35, 30.45], [1.0, 6.16, 28.74], [-1.01, 6.56, 27.89], [0.14, 7.37, 26.21], [-0.15, 5.34, 25.38], [1.0, 6.15, 23.71], [-1.01, 6.56, 22.89], [0.13, 7.37, 21.22], [-0.15, 5.35, 20.55], [1.85, 4.95, 31.15], [1.56, 2.92, 30.45], [-2.44, 11.01, 28.74], [0.71, 4.13, 27.89], [1.85, 4.94, 26.21], [1.57, 2.92, 25.38], [-2.43, 11.0, 23.7], [0.71, 4.13, 22.88], [1.85, 4.95, 21.19], [1.5, 2.91, 20.36], [-2.15, 5.75, 31.15], [-2.44, 3.73, 30.45], [-1.29, 4.54, 28.74], [-3.29, 4.94, 27.89], [-2.15, 5.75, 26.21], [-2.43, 3.73, 25.38], [-1.29, 4.54, 23.72], [-3.3, 4.94, 22.88], [-2.14, 5.74, 21.22], [-2.43, 3.72, 20.55], [-0.43, 3.33, 31.15], [-0.72, 1.31, 30.45], [0.42, 2.11, 28.74], [-1.58, 2.52, 27.89], [-0.43, 3.33, 26.21], [-0.72, 1.3, 25.38], [0.43, 2.11, 23.7], [-1.57, 2.51, 22.89], [-0.44, 3.34, 21.22], [-0.73, 1.31, 20.45], [-3.86, 8.18, 31.15], [-4.15, 6.16, 30.45], [-3.01, 6.97, 28.74], [-5.01, 7.37, 27.89], [-3.86, 8.18, 26.21], [-4.15, 6.15, 25.38], [-3.01, 6.97, 23.7], [-5.0, 7.37, 22.85], [-3.86, 8.18, 21.16], [-4.08, 6.17, 20.36]], "largest_force_eV_per_A": 0.025}, "notes_on_the_results": {"warnings": ["Alone, the slab of LaNi₂ has rearranged, moving an atom of La by 3.1 Å. Its bare levels are that slab's, and the work is measured against it."]}, "run_times": ["structure search with the learned potential PET-MAD and D3 (150 atoms): 349 s on 16 vCPUs (AMD EPYC).", "r²SCAN+rVV10 relaxation of a slab in our DFT code, 3 runs (90 to 150 atoms): 234 to 526 s each on 16 vCPUs (Intel Xeon).", "r²SCAN+rVV10 single point of a slab in our DFT code, 3 runs (90 to 150 atoms): 83 to 585 s each on 16 vCPUs (Intel Xeon).", "r²SCAN+rVV10 relaxation of a slab in our DFT code (60 atoms): 631 s on 16 vCPUs (Intel Xeon).", "r²SCAN+rVV10 single point of a slab in our DFT code, 2 runs (60 atoms): 478 to 599 s each on 16 vCPUs (Intel Xeon).", "r²SCAN+rVV10 relaxation of a slab in our DFT code (60 atoms): 302 s on 16 vCPUs (Intel Xeon)."]}